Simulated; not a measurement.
{"formula": "CsLi2UCl6", "space_group": "C2/c", "property": "magnetic ordering temperature, exchange couplings and magnons", "method": {"name": "r²SCAN+U (U = 1 eV on uranium) fit to collinear orders' energies, with a classical Monte Carlo", "program": "The DFT code and UppASD 6.0.2", "known_error": "Our tests had too few crystals with such spins to give its error."}, "notes": ["These values belong to the calculated collinear order, which may well not be the real one, and another order would have others.", "The couplings are from the energies of collinear orders, with the relaxed crystal held. 15 runs were made, in cells of up to 40 atoms. The k-meshes have 9 to 18 points.", "The Curie–Weiss temperature is much rougher than an ordering temperature, and can have the wrong sign where couplings compete.", "With the same couplings, quantum spins S would have mean-field and Curie–Weiss temperatures (S + 1)/S times as large as these classical ones.", "With a U the couplings and magnons may still be too strong. Classical spins order too low, which can hide that in the temperature.", "The remaining notes are on the crystal's structure and ground state.", "The ground state's moments on uranium are the spins alone, without the orbital moments that spin–orbit coupling brings. The real moments on uranium, and their order, may be quite different, or they may vanish.", "In our tests on UO₂, CeO₂ and CeF₃, the gap in r²SCAN+U was about 1 to 3 eV too narrow (against the measured gaps in Chen and Kaltsoyannis, J. Phys. Chem. C 126, 11426, 2022; Lukens et al., Chemical Science, 2023; and Itoh et al., Journal of Luminescence, 2009).", "With spin–orbit coupling a gap in r²SCAN+U is usually too narrow, so it needn't be nearer the real one than the gap without.", "r²SCAN+U can choose the wrong magnetic order, or give one to a crystal that really has none."], "caution": "Some of these results are doubtful; see the notes after them.", "structure": {"cell": {"a": 12.576, "b": 12.697, "c": 8.641, "beta": 111.74}, "sites": [["Cs", "4e", 0, 0.1113, 0.25], ["Li", "8f", 0.1978, 0.4433, 0.1371], ["U", "4e", 0, 0.6989, 0.25], ["Cl", "8f", 0.0324, 0.3473, 0.0735], ["Cl", "8f", 0.1246, 0.1323, 0.698], ["Cl", "8f", 0.2005, 0.4247, 0.8459]], "relaxed_in": "r²SCAN+U (U = 1 eV on uranium)", "starting_structure": "a calculated one from the Alexandria database"}, "values": {"curie_temperature_K": null}, "ground_state": {"method": "r²SCAN+U", "program": "dft", "energy_above_hull_meV_per_atom": 67, "magnetic_order": "ferromagnetic", "kind_of_order_is_decided_in_this_method": false}, "notes_on_the_results": {"notes": ["Because of the f moments of U, none of the figures below is given as a value.", "They are fitted to E = −Σ J e·e over pairs of unit vectors, so a positive J favours parallel spins. There are 6 couplings, out to 8.9 Å, which take in those of longer bonds. Of the couplings, 1 is too small to tell from none, and taken as none. The fit misses the energies by 0.00 meV per spin, where those energies span 0.06 meV per spin. The spins are U 3.0 μB, by the orders' net moments. Spin–orbit coupling is left out, and the functional describes the f moments of U badly, so what follows may be far from the truth. One of the orders lies 0.06 meV per spin below the calculated order.", "The chief couplings in meV, each with the first atom's number of such neighbours: U–U −0.02 (2 at 6.31 Å), 0.00 (2 at 6.65 Å), −0.01 (2 at 8.64 Å), 0.00 (2 at 8.78 Å), −0.01 (4 at 8.94 Å).", "All of one atom's couplings add up to: U −0.08 meV.", "Cooled in UppASD, the model ends in a spiral with a period of about 10 Å, 0.07 meV per spin below this order. In that state the U–U pairs at 6.31 Å that are parallel in this order have a mean cosine of −0.80, and the U–U pairs at 8.94 Å that are parallel in this order have a mean cosine of −0.77.", "In a classical Monte Carlo (UppASD) the cooled state orders at 0.15 K, against 0.23 K in mean field. That state isn't the collinear order that was calculated. The order's stiffness depends on distant couplings, which stand in for all longer ones, so the Monte Carlo's figure is rough. The Curie–Weiss temperature is −0.31 K for these classical spins.", "The remaining notes are on the crystal's structure and ground state.", "The crystal's relaxation moved far from the starting structure.", "The magnetic order is undecided, since the lowest states are too close to rank with confidence."]}, "run_times": {"this_property": ["r²SCAN+U single point, 2 runs (20 atoms, 18 k-points, spin-polarised): 1.7 to 2.9 min each on 4 vCPUs (Intel Xeon).", "r²SCAN+U single point, 13 runs (40 atoms, spin-polarised): from 42 s (9 k-points) to 2.4 min (12 k-points) on 16 vCPUs (Intel Xeon), summing to 16 min.", "UppASD, classical Heisenberg Monte Carlo temperature scan with the model's ground state (2 spins and 12 couplings per cell, supercells of some thousands of spins): 43 s on 16 vCPUs (Intel Xeon).", "Together these used 4.8 vCPU-hours."]}}